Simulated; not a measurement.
{"material": "Si₀.₀₃₁₂₅Ge₀.₉₆₈₇₅/Si₀.₃₁₂₅Ge₀.₆₈₇₅ on Ge(001)", "family": "junctions of silicon, germanium and tin", "design": {"substrate": "Ge", "face": "001", "first": "Si0.03125Ge0.96875", "second": "Si0.3125Ge0.6875"}, "junction": "Si₀.₀₃₁₂₅Ge₀.₉₆₈₇₅/Si₀.₃₁₂₅Ge₀.₆₈₇₅ on Ge(001)", "substrate": "Ge", "face": "001", "method": "VASP. Each layer is strained to the substrate's lattice and relaxed in r²SCAN+rVV10. Its band edges are HSE06's, plus the shift that spin–orbit coupling gives the valence edge in r²SCAN. A superlattice of the two, relaxed in r²SCAN, lines them up. An alloy's conduction edge is the centre of its lowest unfolded valley. Its valence edge comes from the centre of its cell's three top levels, split again by the standard three-band formula, with its parents' calculated splitting under this strain and the cell's own strength of spin–orbit coupling.", "check_against_measurements": {"summary": "Against 19 measured junctions on (001), the barrier for holes missed by 0.10 eV on average, which passed narrowly. Most were measured by only one laboratory each, 17 have pure silicon as one side, and only three differ in tin, by up to 10%. The four barriers for electrons all join silicon to alloys with at most 35% germanium, so those in germanium-rich or tin alloys are unchecked, as are junctions of germanium with its tin alloys, the (110) face and the gaps.", "properties": {"barrier for holes": {"bar": "met", "least_change_taken_as_resolved": "0.2 eV"}, "barrier for electrons": {"bar": "missed, with only four measured junctions against the six needed, though those were 0.05 eV off on average", "least_change_taken_as_resolved": "0.2 eV"}}}, "limits": "The atoms are at rest and the interfaces abrupt. Each layer is taken as coherent and uniform, whether or not it could be grown so. This method's gaps are mostly too small, by up to about 0.3 eV in cubic III–V compounds, 0.5 in cubic II–VI ones and 0.9 in ZnO, so it can close a narrow gap that is really open. Against the centre of the top levels in cells of 256 atoms, in r²SCAN without spin–orbit coupling, an alloy's valence edge was mostly within 0.04 eV, but up to 0.12 too low in alloys of very unlike anions, whose highest, partly localised level lay up to 0.18 above it. The small cell also mixes the valleys, so the conduction edge can lie 0.3 eV above the cell's lowest level, and is then uncertain by about 0.1.", "definition": "A barrier is the step in energy that a carrier meets in passing from the first layer into the second, as the mean of the superlattice's two interfaces. For electrons it is the second layer's conduction edge less the first's, and for holes the first layer's valence edge less the second's.", "barriers_eV": {"HSE06": {"electrons": -0.147, "holes": 0.118}, "HSE06 with spin–orbit coupling": {"electrons": -0.147, "holes": 0.168}}, "alignment_as_calculated": "of type II, with electrons in the second layer and holes in the first, whose edges lie 0.59 eV apart, though its smaller barrier is near enough to zero for the method's error to change the type", "first_layer": {"material": "Si0.03125Ge0.96875", "cell": "one special quasirandom structure of 32 atoms", "unstrained_a_by_Vegards_law_A": 5.643, "mean_strain_in_plane_percent": 0.12, "strain_along_growth_axis_percent": -0.06, "mean_tensile_stress_in_plane_GPa": 0.1, "mean_bond_lengths_A": {"Ge–Ge": 2.447, "Si–Ge": 2.409}, "band_gap_eV": {"HSE06": 0.82, "HSE06 with spin–orbit coupling": 0.733}, "HSE06_valleys_above_conduction_edge_eV": {"L": [0.0, 0.0, 0.0, 0.0], "Γ": [0.14], "Δ": [0.22, 0.22, 0.2], "X": [0.39, 0.39, 0.37]}, "splitting_of_top_two_valence_bands_from_its_parents_under_this_strain_eV": 0.011, "small_cells_own_highest_level_above_the_valence_edge_eV": -0.001, "structure_before_relaxing": {"cell_A": [[7.99, 0.0, 0.0], [0.0, 7.99, 0.0], [0.0, 0.0, 11.273]], "symbols": ["Si", "Ge", "Ge", "Ge", "Ge", "Ge", "Ge", "Ge", "Ge", "Ge", "Ge", "Ge", "Ge", "Ge", "Ge", "Ge", "Ge", "Ge", "Ge", "Ge", "Ge", "Ge", "Ge", "Ge", "Ge", "Ge", "Ge", "Ge", "Ge", "Ge", "Ge", "Ge"], "positions_A": [[0.0, 0.0, 0.705], [1.998, 0.0, 2.114], [1.998, 1.998, 3.523], [0.0, 1.998, 4.932], [0.0, 0.0, 6.341], [1.998, 0.0, 7.75], [1.998, 1.998, 9.159], [0.0, 1.998, 10.568], [0.0, 3.995, 0.705], [1.998, 3.995, 2.114], [1.998, 5.993, 3.523], [0.0, 5.993, 4.932], [0.0, 3.995, 6.341], [1.998, 3.995, 7.75], [1.998, 5.993, 9.159], [0.0, 5.993, 10.568], [3.995, 0.0, 0.705], [5.993, 0.0, 2.114], [5.993, 1.998, 3.523], [3.995, 1.998, 4.932], [3.995, 0.0, 6.341], [5.993, 0.0, 7.75], [5.993, 1.998, 9.159], [3.995, 1.998, 10.568], [3.995, 3.995, 0.705], [5.993, 3.995, 2.114], [5.993, 5.993, 3.523], [3.995, 5.993, 4.932], [3.995, 3.995, 6.341], [5.993, 3.995, 7.75], [5.993, 5.993, 9.159], [3.995, 5.993, 10.568]]}, "structure_after_relaxing": {"cell_A": [[7.99, 0.0, 0.0], [0.0, 7.99, 0.0], [0.0, 0.0, 11.279]], "symbols": ["Si", "Ge", "Ge", "Ge", "Ge", "Ge", "Ge", "Ge", "Ge", "Ge", "Ge", "Ge", "Ge", "Ge", "Ge", "Ge", "Ge", "Ge", "Ge", "Ge", "Ge", "Ge", "Ge", "Ge", "Ge", "Ge", "Ge", "Ge", "Ge", "Ge", "Ge", "Ge"], "positions_A": [[-0.0, 0.0, 0.705], [1.97, -0.0, 2.092], [1.993, 1.993, 3.518], [0.0, 1.998, 4.934], [0.0, -0.0, 6.344], [1.998, 0.0, 7.755], [1.993, 1.993, 9.171], [0.0, 1.97, 10.597], [0.0, 3.995, 0.705], [1.997, 3.995, 2.115], [1.993, 5.998, 3.518], [-0.0, 5.993, 4.934], [-0.0, 3.995, 6.344], [1.993, 3.995, 7.761], [1.993, 5.997, 9.171], [-0.0, 6.021, 10.597], [3.995, -0.0, 0.705], [6.021, 0.0, 2.092], [5.997, 1.993, 3.518], [3.995, 1.993, 4.928], [3.995, 0.0, 6.344], [5.993, -0.0, 7.755], [5.998, 1.993, 9.171], [3.995, 1.997, 10.574], [3.995, 3.995, 0.705], [5.993, 3.995, 2.115], [5.997, 5.998, 3.518], [3.995, 5.997, 4.928], [3.995, 3.995, 6.344], [5.997, 3.995, 7.761], [5.998, 5.997, 9.171], [3.995, 5.993, 10.574]]}}, "second_layer": {"material": "Si0.3125Ge0.6875", "cell": "one special quasirandom structure of 32 atoms", "unstrained_a_by_Vegards_law_A": 5.582, "mean_strain_in_plane_percent": 1.22, "strain_along_growth_axis_percent": -1.11, "mean_tensile_stress_in_plane_GPa": 2.0, "mean_bond_lengths_A": {"Ge–Ge": 2.453, "Si–Ge": 2.413, "Si–Si": 2.375}, "band_gap_eV": {"HSE06": 0.791, "HSE06 with spin–orbit coupling": 0.753}, "HSE06_valleys_above_conduction_edge_eV": {"Δ": [0.24, 0.24, 0.0], "X": [0.36, 0.34, 0.11], "L": [0.24, 0.24, 0.24, 0.25], "Γ": [0.84]}, "splitting_of_top_two_valence_bands_from_its_parents_under_this_strain_eV": 0.125, "small_cells_own_highest_level_above_the_valence_edge_eV": 0.003, "structure_before_relaxing": {"cell_A": [[7.99, 0.0, 0.0], [0.0, 7.99, 0.0], [0.0, 0.0, 11.038]], "symbols": ["Si", "Si", "Ge", "Ge", "Si", "Ge", "Si", "Si", "Si", "Ge", "Ge", "Ge", "Ge", "Ge", "Si", "Ge", "Ge", "Ge", "Ge", "Si", "Ge", "Ge", "Ge", "Ge", "Ge", "Ge", "Ge", "Ge", "Ge", "Ge", "Si", "Si"], "positions_A": [[0.0, 0.0, 0.69], [1.998, 0.0, 2.07], [1.998, 1.998, 3.449], [0.0, 1.998, 4.829], [0.0, 0.0, 6.209], [1.998, 0.0, 7.588], [1.998, 1.998, 8.968], [0.0, 1.998, 10.348], [0.0, 3.995, 0.69], [1.998, 3.995, 2.07], [1.998, 5.993, 3.449], [0.0, 5.993, 4.829], [0.0, 3.995, 6.209], [1.998, 3.995, 7.588], [1.998, 5.993, 8.968], [0.0, 5.993, 10.348], [3.995, 0.0, 0.69], [5.993, 0.0, 2.07], [5.993, 1.998, 3.449], [3.995, 1.998, 4.829], [3.995, 0.0, 6.209], [5.993, 0.0, 7.588], [5.993, 1.998, 8.968], [3.995, 1.998, 10.348], [3.995, 3.995, 0.69], [5.993, 3.995, 2.07], [5.993, 5.993, 3.449], [3.995, 5.993, 4.829], [3.995, 3.995, 6.209], [5.993, 3.995, 7.588], [5.993, 5.993, 8.968], [3.995, 5.993, 10.348]]}, "structure_after_relaxing": {"cell_A": [[7.99, 0.0, 0.0], [0.0, 7.99, 0.0], [0.0, 0.0, 11.04]], "symbols": ["Si", "Si", "Ge", "Ge", "Si", "Ge", "Si", "Si", "Si", "Ge", "Ge", "Ge", "Ge", "Ge", "Si", "Ge", "Ge", "Ge", "Ge", "Si", "Ge", "Ge", "Ge", "Ge", "Ge", "Ge", "Ge", "Ge", "Ge", "Ge", "Si", "Si"], "positions_A": [[0.03, 0.026, 0.678], [1.975, 0.001, 2.035], [2.017, 1.966, 3.438], [0.004, 1.967, 4.86], [0.004, -0.007, 6.237], [1.97, 0.003, 7.625], [1.962, 1.994, 8.997], [0.031, 1.994, 10.377], [0.006, 3.969, 0.658], [1.97, 3.994, 2.042], [1.981, 6.024, 3.413], [0.009, 6.025, 4.854], [0.008, 4.004, 6.231], [1.997, 3.992, 7.648], [2.016, 5.997, 8.991], [0.005, 5.995, 10.357], [3.965, -0.031, 0.671], [6.017, 0.006, 2.03], [5.973, 1.992, 3.462], [3.99, 1.992, 4.825], [3.99, 0.027, 6.212], [6.018, -0.024, 7.603], [6.03, 1.989, 9.003], [3.965, 1.989, 10.327], [3.991, 4.025, 0.649], [6.021, 3.989, 2.036], [6.01, 5.997, 3.436], [3.987, 5.998, 4.815], [3.984, 3.968, 6.204], [5.99, 4.019, 7.623], [5.975, 6.001, 8.997], [3.991, 6.001, 10.307]]}}, "superlattice_before_relaxing": {"cell_A": [[7.99, 0.0, 0.0], [0.0, 7.99, 0.0], [0.0, 0.0, 33.478]], "symbols": ["Si", "Ge", "Ge", "Ge", "Ge", "Ge", "Ge", "Ge", "Ge", "Ge", "Ge", "Ge", "Ge", "Ge", "Ge", "Ge", "Ge", "Ge", "Ge", "Ge", "Ge", "Ge", "Ge", "Ge", "Ge", "Ge", "Ge", "Ge", "Ge", "Ge", "Ge", "Ge", "Si", "Ge", "Ge", "Ge", "Ge", "Ge", "Ge", "Ge", "Ge", "Ge", "Ge", "Ge", "Ge", "Ge", "Ge", "Ge", "Si", "Si", "Ge", "Ge", "Si", "Ge", "Si", "Si", "Si", "Ge", "Ge", "Ge", "Ge", "Ge", "Si", "Ge", "Ge", "Ge", "Ge", "Si", "Ge", "Ge", "Ge", "Ge", "Ge", "Ge", "Ge", "Ge", "Ge", "Ge", "Si", "Si", "Si", "Si", "Ge", "Ge", "Si", "Ge", "Ge", "Ge", "Ge", "Ge", "Ge", "Si", "Ge", "Ge", "Ge", "Ge"], "positions_A": [[0.0, 0.0, 0.705], [1.97, 7.99, 2.092], [1.993, 1.993, 3.518], [0.0, 1.998, 4.934], [0.0, 7.99, 6.344], [1.998, 0.0, 7.755], [1.993, 1.993, 9.171], [0.0, 1.97, 10.597], [0.0, 3.995, 0.705], [1.997, 3.995, 2.115], [1.993, 5.998, 3.518], [0.0, 5.993, 4.934], [7.99, 3.995, 6.344], [1.993, 3.995, 7.761], [1.993, 5.997, 9.171], [7.99, 6.021, 10.597], [3.995, 7.99, 0.705], [6.021, 0.0, 2.092], [5.997, 1.993, 3.518], [3.995, 1.993, 4.928], [3.995, 0.0, 6.344], [5.993, 0.0, 7.755], [5.998, 1.993, 9.171], [3.995, 1.997, 10.574], [3.995, 3.995, 0.705], [5.993, 3.995, 2.115], [5.997, 5.998, 3.518], [3.995, 5.997, 4.928], [3.995, 3.995, 6.344], [5.997, 3.995, 7.761], [5.998, 5.997, 9.171], [3.995, 5.993, 10.574], [0.0, 0.0, 11.984], [1.97, 7.99, 13.37], [1.993, 1.993, 14.797], [0.0, 1.998, 16.213], [0.0, 3.995, 11.984], [1.997, 3.995, 13.394], [1.993, 5.998, 14.797], [0.0, 5.993, 16.213], [3.995, 7.99, 11.984], [6.021, 0.0, 13.37], [5.997, 1.993, 14.797], [3.995, 1.993, 16.207], [3.995, 3.995, 11.984], [5.993, 3.995, 13.394], [5.997, 5.998, 14.797], [3.995, 5.997, 16.207], [0.03, 0.026, 17.596], [1.975, 0.001, 18.954], [2.017, 1.966, 20.356], [0.004, 1.967, 21.778], [0.004, 7.984, 23.155], [1.97, 0.003, 24.544], [1.962, 1.994, 25.916], [0.031, 1.994, 27.296], [0.006, 3.969, 17.576], [1.97, 3.994, 18.96], [1.981, 6.024, 20.332], [0.009, 6.025, 21.772], [0.008, 4.004, 23.149], [1.997, 3.992, 24.566], [2.016, 5.997, 25.91], [0.005, 5.995, 27.275], [3.965, 7.96, 17.589], [6.017, 0.006, 18.948], [5.973, 1.992, 20.381], [3.99, 1.992, 21.743], [3.99, 0.027, 23.13], [6.018, 7.966, 24.521], [6.03, 1.989, 25.922], [3.965, 1.989, 27.246], [3.991, 4.025, 17.568], [6.021, 3.989, 18.954], [6.01, 5.997, 20.354], [3.987, 5.998, 21.733], [3.984, 3.968, 23.122], [5.99, 4.019, 24.542], [5.975, 6.001, 25.915], [3.991, 6.001, 27.225], [0.03, 0.026, 28.636], [1.975, 0.001, 29.994], [2.017, 1.966, 31.396], [0.004, 1.967, 32.818], [0.006, 3.969, 28.616], [1.97, 3.994, 30.0], [1.981, 6.024, 31.372], [0.009, 6.025, 32.812], [3.965, 7.96, 28.629], [6.017, 0.006, 29.988], [5.973, 1.992, 31.421], [3.99, 1.992, 32.783], [3.991, 4.025, 28.608], [6.021, 3.989, 29.994], [6.01, 5.997, 31.394], [3.987, 5.998, 32.773]]}, "superlattice_after_relaxing": {"cell_A": [[7.99, 0.0, 0.0], [0.0, 7.99, 0.0], [0.0, 0.0, 33.478]], "symbols": ["Si", "Ge", "Ge", "Ge", "Ge", "Ge", "Ge", "Ge", "Ge", "Ge", "Ge", "Ge", "Ge", "Ge", "Ge", "Ge", "Ge", "Ge", "Ge", "Ge", "Ge", "Ge", "Ge", "Ge", "Ge", "Ge", "Ge", "Ge", "Ge", "Ge", "Ge", "Ge", "Si", "Ge", "Ge", "Ge", "Ge", "Ge", "Ge", "Ge", "Ge", "Ge", "Ge", "Ge", "Ge", "Ge", "Ge", "Ge", "Si", "Si", "Ge", "Ge", "Si", "Ge", "Si", "Si", "Si", "Ge", "Ge", "Ge", "Ge", "Ge", "Si", "Ge", "Ge", "Ge", "Ge", "Si", "Ge", "Ge", "Ge", "Ge", "Ge", "Ge", "Ge", "Ge", "Ge", "Ge", "Si", "Si", "Si", "Si", "Ge", "Ge", "Si", "Ge", "Ge", "Ge", "Ge", "Ge", "Ge", "Si", "Ge", "Ge", "Ge", "Ge"], "positions_A": [[0.0, 0.004, 0.723], [1.978, 7.995, 2.091], [1.996, 1.993, 3.519], [-0.0, 1.998, 4.931], [-0.001, 7.989, 6.339], [1.997, -0.0, 7.752], [1.994, 1.994, 9.169], [-0.001, 1.97, 10.593], [0.006, 3.991, 0.713], [2.005, 3.991, 2.113], [1.999, 5.997, 3.511], [-0.0, 5.992, 4.924], [7.99, 3.997, 6.34], [1.993, 3.996, 7.758], [1.994, 5.997, 9.169], [7.989, 6.02, 10.592], [3.996, 8.014, 0.686], [6.013, 0.005, 2.09], [5.994, 1.995, 3.517], [3.995, 1.994, 4.929], [3.996, -0.001, 6.342], [5.993, -0.0, 7.751], [5.997, 1.993, 9.167], [3.996, 1.997, 10.574], [3.99, 3.971, 0.677], [5.985, 3.991, 2.103], [5.992, 5.996, 3.509], [3.995, 5.996, 4.926], [3.995, 3.996, 6.343], [5.998, 3.996, 7.758], [5.997, 5.997, 9.167], [3.996, 5.993, 10.574], [0.0, -0.001, 11.974], [1.964, 7.99, 13.364], [1.984, 1.993, 14.785], [0.005, 1.993, 16.231], [-0.001, 3.996, 11.978], [1.991, 3.996, 13.388], [1.979, 5.998, 14.789], [0.005, 5.997, 16.245], [3.995, 7.99, 11.985], [6.027, -0.0, 13.365], [6.007, 1.987, 14.795], [3.991, 1.989, 16.178], [3.997, 3.995, 11.987], [6.0, 3.996, 13.398], [6.013, 6.003, 14.798], [3.991, 6.003, 16.177], [0.026, 0.01, 17.609], [1.973, 0.009, 18.957], [2.014, 1.966, 20.367], [0.004, 1.967, 21.789], [0.005, 7.982, 23.16], [1.97, 0.003, 24.549], [1.961, 1.994, 25.919], [0.033, 1.994, 27.298], [0.0, 3.985, 17.586], [1.968, 3.988, 18.964], [1.983, 6.025, 20.33], [0.011, 6.026, 21.774], [0.009, 4.006, 23.155], [1.997, 3.992, 24.571], [2.016, 5.997, 25.912], [0.006, 5.995, 27.275], [3.968, 7.99, 17.601], [6.018, 0.007, 18.962], [5.975, 1.993, 20.392], [3.99, 1.992, 21.749], [3.989, 0.028, 23.135], [6.019, 7.965, 24.524], [6.031, 1.989, 25.925], [3.964, 1.989, 27.248], [3.995, 3.996, 17.578], [6.022, 3.988, 18.968], [6.006, 5.998, 20.364], [3.984, 5.998, 21.74], [3.983, 3.968, 23.128], [5.99, 4.019, 24.546], [5.975, 6.001, 25.918], [3.991, 6.001, 27.225], [0.031, 0.025, 28.636], [1.974, -0.0, 29.994], [2.02, 1.965, 31.393], [0.005, 1.965, 32.809], [0.006, 3.97, 28.616], [1.969, 3.995, 30.001], [1.977, 6.025, 31.377], [0.004, 6.026, 32.823], [3.964, 7.958, 28.63], [6.018, 0.006, 29.985], [5.971, 1.991, 31.416], [3.99, 1.991, 32.778], [3.991, 4.026, 28.609], [6.023, 3.989, 29.993], [6.013, 5.998, 31.391], [3.992, 5.998, 32.768]]}, "run_times": ["r²SCAN+rVV10 relaxation of a strained layer in VASP, 2 runs (32 atoms): 2,199 to 2,545 s each on 16 vCPUs (AMD EPYC).", "r²SCAN and HSE06 levels of a strained layer in VASP, 2 runs (32 atoms): 2,738 to 2,916 s each on 16 vCPUs (AMD EPYC).", "r²SCAN levels of a strained layer, without and with spin–orbit coupling, in VASP, 2 runs (32 atoms): 816 to 1,216 s each on 16 vCPUs (AMD EPYC).", "r²SCAN relaxation of the superlattice in VASP (96 atoms): 834 s on 60 vCPUs (AMD EPYC)."]}